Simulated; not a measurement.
{"formula": "NiTi3Te6", "space_group": "R-3", "property": "magnetic ground state among collinear orders", "method": {"name": "r²SCAN", "program": "dft", "known_error": "On metals of V to Ni other than oxides and halides in our tests, it told rightly whether a magnet has a net moment or is an antiferromagnet in 82 of 96, made strong magnets' net moments 14% too large on average, and gave moments to 13 of 22 that have no magnetic order. Its competing phases and elements may have used any of our builds. Put on one zero, their energies agreed within 0.13 meV per atom in nine of ten, but about one magnetic run in fifty ended in another state."}, "notes": ["The moments are spins alone, and a site's is that within a sphere whose radius is about 0.4 of its atom's shortest bond.", "A label such as Ti1 counts that element's sites, in the structure's order.", "The values with spin–orbit coupling rest on a further run, with no atom moved and the spins started along c. All the others leave it out.", "The polarisation is averaged over about 0.1 eV.", "Moments that are too large can reverse the polarisation's sign, as they do in iron.", "In our tests r²SCAN made most magnetic metals' net moments too large, a few by over half. A weak moment can be several times too large, and even a large one may not be real."], "caution": "Some of these results are doubtful; see the notes after them.", "values": {"magnetic_order": "ferrimagnetic", "kind_of_order_is_decided_in_this_method": true, "net_moment_μB_per_formula_unit": 0.15, "magnetisation_T": 0.007, "site_moments_μB": {"Ni": -0.74, "Ti1": 0.48, "Ti2": 0.33, "Te": -0.06}, "spin_polarisation_at_fermi_level_percent": 52, "with_spin_orbit": {"sizes_of_spin_moments_μB": {"Ni": 0.73, "Ti": {"from": 0.37, "to": 0.5}}, "net_spin_moment_μB_per_formula_unit": 0.31}, "without_it_on_the_same_k_points": {"sizes_of_spin_moments_μB": {"Ni": 0.73, "Ti": {"from": 0.31, "to": 0.46}}, "net_spin_moment_μB_per_formula_unit": 0.12}, "list_of_orders": [{"order": "the ground state's order (spins opposed in all of the Ni–Ti2 pairs at 3.18 Å, all of the Ni–Ti1 pairs at 5.00 Å, all of the Ni–Ti2 pairs at 5.02 Å, none of the Ni–Ni pairs at 6.66 Å and none at 7.47 Å)", "energy_meV_per_magnetic_atom": 0}, {"order": "spins opposed in none of the Ni–Ni pairs at 6.66 Å and all at 7.47 Å (0.6 μB on Ni and 0.1 μB on Ti)", "energy_meV_per_magnetic_atom": 20}, {"order": "spins opposed in 2/3 of the Ni–Ni pairs at 6.66 Å and 2/3 at 7.47 Å (0.6 μB on Ni and 0.1 μB on Ti)", "energy_meV_per_magnetic_atom": 21}]}, "structure": {"cell": {"a": 6.663, "c": 19.194}, "sites": [["Ni", "3a", 0, 0, 0], ["Ti", "3b", 0, 0, 0.5], ["Ti", "6c", 0, 0, 0.1657], ["Te", "18f", 0.0002, 0.3351, 0.9206]], "relaxed_in": "r²SCAN", "starting_structure": "a calculated one from the Open Quantum Materials Database"}, "ground_state": {"method": "r²SCAN", "program": "dft", "energy_above_hull_meV_per_atom": 63}, "notes_on_the_results": {"notes": ["By their coarse meshes of k-points, the list's energies can be several meV off.", "Spins are opposed in all of the Ni–Ti1 pairs at 5.00 Å and in none of the Ni–Ni pairs at 6.66 Å.", "This is the lowest state found from 13 collinear starts. The list's distances and energies, per magnetic atom, are from rougher runs with fewer k-points, on the structure relaxed from parallel spins. Some spins of a parallel start turned over by themselves, so there is no relaxed parallel state to compare with. The list leaves out the state without moments, which lies at +26. The atoms that count as magnetic here are all of the Ni and 1/3 of the Ti."]}}